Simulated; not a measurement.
{"formula": "TmZn", "space_group": "Pm-3m", "property": "relaxed structure and ground state", "method": {"name": "revPBE", "program": "our DFT code", "in_general": "The crystal is relaxed with density functional theory in our DFT code, a plane-wave PAW code, using revPBE, a GGA functional, with spin. DFT starts from a learned potential's guess (PET-MAD or PET-OMat) where that lies near the starting structure, and from the starting structure too where the guess goes far. A few collinear magnetic orders are tried wherever a moment survives, and the relaxation keeps the starting symmetry unless such an order lowers it. All this is at 0 K, for perfectly ordered crystals, without zero-point energy, spin–orbit coupling, a Hubbard U or long-range dispersion forces.", "caveats": ["Holding 4f in the core can leave false steps in formation energy against La and Lu, which keep it in the valence. We haven't measured them in revPBE. A frozen 4f shell overstates the lanthanides' contraction. In our r²SCAN tests against measured cells, insulators' volumes were typically 2% too large with Pr or Nd and 1 to 2% too small with Dy to Tm, against 0.5% too large with Y, La or Lu.", "Our PAW files hold the 4f electrons of Tm in the core, as those of a trivalent ion, so its 4f moments and levels are left out unless a method treats that shell by name."]}, "notes": ["Tm is calculated as trivalent, with its 4f electrons held in the core, so their moment and levels are left out. Its PAW file is pslibrary's, regenerated by Quantum ESPRESSO 7.5's atomic code with an added f projector that was set by agreement with VASP.", "Holding 4f in the core can leave false steps in formation energy against La and Lu, which keep it in the valence. We haven't measured them in revPBE. A frozen 4f shell overstates the lanthanides' contraction. In our r²SCAN tests against measured cells, insulators' volumes were typically 2% too large with Pr or Nd and 1 to 2% too small with Dy to Tm, against 0.5% too large with Y, La or Lu."], "values": {"volume_Å3_per_atom": 22.43, "density_g_per_cm3": 8.67, "formation_energy_eV_per_atom": -0.35, "band_gap_eV": 0.0, "magnetic_order_without_4f_moments": "none"}, "structure": {"cell": {"a": 3.553}, "sites": [["Tm", "1a", 0, 0, 0], ["Zn", "1b", 0.5, 0.5, 0.5]], "relaxed_in": "revPBE", "starting_structure": "a measured one from the Crystallography Open Database", "before_relaxation": {"space_group": "Pm-3m", "cell": {"a": 3.514}, "sites": [["Tm", "1a", 0, 0, 0], ["Zn", "1b", 0.5, 0.5, 0.5]]}}, "measured": ["Measured at an unlisted temperature: a = 3.514 Å (Sov. J. Contemp. Phys. 25, 24, 1990; COD 1539463). The relaxed volume is 3.4% larger."], "notes_on_the_results": {"notes": ["Relaxed TmZn: space group Pm-3m, 2 atoms in the primitive cell, 22.43 Å³ per atom, 8.67 g/cm³", "Neighbours: Tm has 8 Zn at 3.08 Å and 6 Tm at 3.55 Å. Zn has 8 Tm at 3.08 Å [cube]. The shortest Zn–Zn distance is 3.55 Å.", "Formation energy: −0.350 eV per atom, from hcp Tm (space group P6_3/mmc) and hcp Zn (space group P6_3/mmc).", "Magnetism: no moments. No lower state came from starting with parallel or opposed spins. Tm's 4f moment is left out, since its 4f electrons are held in the core.", "Band gap (revPBE): none, so it is a metal. The density of states at the Fermi level, averaged over about 0.1 eV, is 0.96 per eV per atom."]}, "run_times": {"this_calculation": ["The learned potential PET-OMat, first guess at the structure, which DFT may not use (2 atoms): 7 s on 4 vCPUs (Intel Xeon).", "Our DFT code, revPBE single point, 13 runs: from 2 s (2 atoms, 1,372 k-points, light settings) to 14 s (4 atoms, 864 k-points, spin-polarised, light settings) on 4 vCPUs (Intel Xeon), summing to 82 s.", "Our DFT code, revPBE relaxation, 2 runs (2 atoms): 8 s (4,394 k-points, 2 steps) and 18 s (2,000 k-points, 7 steps) on 4 vCPUs (Intel Xeon).", "Our DFT code, revPBE single point with band energies (2 atoms, 11×11×11 k-mesh, bands at 176 k-points): 4 s on 4 vCPUs (Intel Xeon).", "Together these used 7.9 vCPU-minutes."]}}